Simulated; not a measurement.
{"layers_of": "Br", "formula": "Br", "series": "Only the coverage changes.", "face": "β-Mo₂N(001)", "about": "Part of a network of reactions for the thermal atomic layer deposition of Mo2N on itself. The slab was cut from the crystal at rev-vdW-DF2's lattice (a = 4.244, c = 7.987 Å), and is 10.3 Å thick, with its lowest 67% of atoms held and Mo and N outermost. In rev-vdW-DF2 it had the lowest surface energy of 12 endings with the film's own formula, of 8 low-index faces that aren't polar, each in its smallest cell. In rev-vdW-DF2's tests of this slab with Cl, CO and an adatom, a finer k-mesh than the energies' moved an energy of adsorption by up to 0.03 eV (1.3%), a wider cell (where the site was the same) by 0.01 eV (0.4%), and more held layers by 0.01 eV (0.6%), where the percentages are of those energies' mean size. In rev-vdW-DF2 3.5% of the bulk crystal's phonon modes are imaginary, down to 125i cm⁻¹, so it may distort, though this slab didn't. By that functional's static energies this ending would take up more N wherever the film is stable, so a lone fragment here binds to a face that would probably be partly covered. Vibrations are taken on a rigid slab, so by the reduced mass the stretch of a bond to one of its N, other than H's, can be a quarter or more too low. The film is taken to be this form of the crystal, though it may grow in another, or be amorphous.", "method": "Plane-wave PAW DFT in our DFT code. rev-vdW-DF2 made the structures and vibrations, from starts that learned potentials proposed, and r²SCAN+rVV10, optB88-vdW and RPBE are single points on those structures. optB88-vdW is close kin to rev-vdW-DF2, so their agreement shows little. RPBE has no dispersion, so it binds large fragments too weakly, to the slab and to each other. A star marks what is adsorbed. Energies are electronic, with no zero-point energy unless they say so. PET-MAD ran with D3 dispersion. The slab is Mo72N36, with its lowest 72 atoms held, in a cell of 1.08 nm² by 25 Å, with a dipole correction. Its k-mesh is 2×2 shifted for structures and 3×3 shifted for energies, which are extrapolated from a Gaussian smearing of 0.2 eV. Each energy had a search for lower electronic states. rev-vdW-DF2's also tested for a magnet, and the other methods have spin only where it found one. Each layer is the lowest that was found with every copy whole and touching the slab, and with no atom of the slab over about 1.8 Å from its site. It has to repeat with the cell, so an order that doesn't fit is missed. Copies may not come within bonding distance, of about 1.25 single bonds, except by metal, Si or B atoms, or as bare P. Nothing here tests a layer against breaking up, or against a compound of the film.", "known_errors": ["Against 9 binding energies of H, O and small molecules on Ru, Rh and Ir, derived from measurements, the mean absolute error was 0.33 eV (29% of the mean size) in rev-vdW-DF2, 0.49 (43%) in r²SCAN+rVV10, 0.33 (29%) in optB88-vdW and 0.29 (25%) in RPBE. In rev-vdW-DF2, all of them were too strong. RPBE's error is mostly that of NH₃ and two alkanes, which it binds too weakly or not at all. In rev-vdW-DF2, 7 differences between them of over 0.2 eV (0.61 on average) were 25% off, and 100% had the right sign. So rev-vdW-DF2 missed our pass mark (0.2 eV and 25%, with differences under 50% off and 85% right in sign). Trends between faces are barely tested. No measured case had a halogen, a precursor or a large ligand, or was on Mo or a compound.", "Against the 7 densest layers seen in vacuum on Ru and Rh, the mean absolute error was 0.10 of a layer (17% of the mean size) in rev-vdW-DF2, 0.14 (23%) in r²SCAN+rVV10, 0.10 (17%) in optB88-vdW and 0.08 (14%) in RPBE. Ours end where one more molecule binds by under 30 kT, partly at assumed temperatures, and Cl's and Br's were 56% and 31% too dense in rev-vdW-DF2, though slow sticking may limit the measured ones. Against 2 measured falls of binding with coverage on Ru, the mean absolute error was 0.18 eV (41% of the mean size) in rev-vdW-DF2, 0.15 (34%) in r²SCAN+rVV10, 0.18 (40%) in optB88-vdW and 0.07 (16%) in RPBE. So rev-vdW-DF2 met our pass mark (20% in the layers, and 0.2 eV and 50% in the falls). No measured case was of a large ligand, or on Mo or a compound.", "For 42 random fragments and faces, a search twice as long from another seed differed by 0.010 eV a copy on average over 216 counts (4% of their mean change with coverage), and 0.24 at worst, where no atom of the slab had moved by over 0.8 Å. Where one had, it was 0.037 eV a copy on average over 69 counts (11% of their mean change with coverage), and 0.23 at worst.", "In 54 random cases with no spin in the narrower cells, VASP's r²SCAN+rVV10 gave the changes in a copy's mean energy with coverage within 0.011 eV of this program's on average (2.4% of their mean size), and 0.05 eV at worst."], "search": "At each count the learned potential PET-MAD began 64 to 80 relaxations, of ordered and random arrangements and of changes to the lowest. Another learned potential also ranked the lowest, with short anneals. DFT relaxed up to 4 of each count, and a lower one may exist.", "reaction": "½ Br2(g) → Br*", "how_to_read": "A further copy's energy is the mean for those added since the row before. Structures have z from the clean slab's highest atom. Only the last listed copy vibrates, with everything else still, and it needn't be a typical one.", "clean_face_in_rev-vdW-DF2": {"sides_Å": [[12.0, 0.0], [-3.0, 9.0]], "repeats_of_its_smallest_cell": 6, "work_function_eV": 4.15, "highest_atoms_Å": "Mo 4.51 4.50 -2.17; Mo 7.51 1.50 -2.17; Mo -1.49 4.50 -2.17; Mo 1.51 1.50 -2.17; Mo 1.51 7.50 -2.16; Mo 7.51 7.50 -2.17; N 6.01 6.00 -2.27; N 9.01 3.00 -2.27; N 0.01 6.00 -2.27; N 3.01 3.00 -2.27; N 6.01 0.00 -2.26; N 0.01 0.00 -2.27; Mo 7.51 4.50 -2.06; Mo 10.51 1.50 -2.06; Mo 1.51 4.50 -2.06; Mo 4.51 1.50 -2.06; Mo 4.51 7.50 -2.06; Mo -1.49 7.50 -2.06; Mo 6.01 3.00 -0.35; Mo 9.01 0.00 -0.34; Mo 0.01 3.00 -0.35; Mo 3.01 0.00 -0.35; Mo 3.01 6.00 -0.34; Mo 9.01 6.00 -0.34; N 4.51 4.50 0.00; N 7.51 1.50 0.00; N -1.49 4.50 0.00; N 1.51 1.50 0.00; N 1.51 7.50 0.00; N 7.51 7.50 0.00; Mo 6.01 6.00 -0.27; Mo 9.01 3.00 -0.27; Mo 0.01 6.00 -0.27; Mo 3.01 3.00 -0.27; Mo 6.01 0.00 -0.27; Mo 0.01 0.00 -0.27"}, "layers": [{"copies": 1, "per_nm²": 0.9, "each_further_copy_eV": {"rev-vdW-DF2": -2.74, "r²SCAN+rVV10": -2.98, "optB88-vdW": -2.74, "RPBE": -2.17, "range": "0.81 eV, 30% of their mean size (0.24 eV without RPBE)", "signs": "agree"}, "in_rev-vdW-DF2": {"copies_by_their_bonds": {"Br to 4 Mo": 1}, "bonds_to_the_slab_Å": {"Br–Mo": "2.85 to 2.95"}, "mean_bader_charge_e": -0.53, "work_function_eV": 4.25, "largest_move_of_a_slab_atom_Å": 0.07, "the_last_copy's_wavenumbers_cm-1": "35 56 124", "structure_Å": "Br -1.48 7.51 1.73"}}, {"copies": 2, "per_nm²": 1.9, "each_further_copy_eV": {"rev-vdW-DF2": -2.73, "r²SCAN+rVV10": -2.99, "optB88-vdW": -2.74, "RPBE": -2.17, "range": "0.82 eV, 31% of their mean size (0.26 eV without RPBE)", "signs": "agree"}, "mean_of_all_copies_eV": {"rev-vdW-DF2": -2.73, "r²SCAN+rVV10": -2.99, "optB88-vdW": -2.74, "RPBE": -2.17}, "in_rev-vdW-DF2": {"copies_by_their_bonds": {"Br to 4 Mo": 2}, "bonds_to_the_slab_Å": {"Br–Mo": "2.85 to 2.99"}, "to_the_nearest_other_copy_Å": "6.00", "mean_bader_charge_e": -0.52, "work_function_eV": 4.31, "largest_move_of_a_slab_atom_Å": 0.1, "the_last_copy's_wavenumbers_cm-1": "34 59 126", "structure_Å": "Br 10.56 1.54 1.74; Br 4.55 1.54 1.74"}}, {"copies": 4, "per_nm²": 3.7, "each_further_copy_eV": {"rev-vdW-DF2": -2.6, "r²SCAN+rVV10": -2.88, "optB88-vdW": -2.63, "RPBE": -2.07, "range": "0.81 eV, 32% of their mean size (0.28 eV without RPBE)", "signs": "agree"}, "mean_of_all_copies_eV": {"rev-vdW-DF2": -2.67, "r²SCAN+rVV10": -2.94, "optB88-vdW": -2.69, "RPBE": -2.12}, "in_rev-vdW-DF2": {"copies_by_their_bonds": {"Br to 2 Mo": 2, "Br to 3 Mo": 1, "Br to 4 Mo": 1}, "bonds_to_the_slab_Å": {"Br–Mo": "2.68 to 3.06"}, "to_the_nearest_other_copy_Å": "4.11 to 4.36", "mean_bader_charge_e": -0.51, "work_function_eV": 4.58, "largest_move_of_a_slab_atom_Å": 0.22, "the_last_copy_is_bonded": "Br to 4 Mo", "the_last_copy's_wavenumbers_cm-1": "38 63 133", "structure_Å": "Br 7.58 5.25 1.87; Br -1.26 7.87 1.77; Br 5.20 1.60 1.87; Br 10.56 1.62 1.72"}}, {"copies": 6, "per_nm²": 5.6, "each_further_copy_eV": {"rev-vdW-DF2": -2.55, "r²SCAN+rVV10": -2.8, "optB88-vdW": -2.58, "RPBE": -1.99, "range": "0.81 eV, 33% of their mean size (0.25 eV without RPBE)", "signs": "agree"}, "mean_of_all_copies_eV": {"rev-vdW-DF2": -2.63, "r²SCAN+rVV10": -2.89, "optB88-vdW": -2.65, "RPBE": -2.08}, "in_rev-vdW-DF2": {"copies_by_their_bonds": {"Br to 2 Mo": 6}, "bonds_to_the_slab_Å": {"Br–Mo": "2.70 to 2.72"}, "to_the_nearest_other_copy_Å": "4.24", "mean_bader_charge_e": -0.49, "work_function_eV": 4.71, "largest_move_of_a_slab_atom_Å": 0.15, "the_last_copy's_wavenumbers_cm-1": "52 76 149", "structure_Å": "Br 7.64 5.05 1.82; Br 1.64 5.05 1.82; Br 4.64 8.06 1.82; Br -1.36 8.06 1.82; Br 4.64 2.05 1.82; Br 10.64 2.05 1.82"}}, {"copies": 7, "per_nm²": 6.5, "each_further_copy_eV": {"rev-vdW-DF2": -1.41, "r²SCAN+rVV10": -1.59, "optB88-vdW": -1.45, "RPBE": -0.72, "range": "0.87 eV, 67% of their mean size (0.18 eV without RPBE)", "signs": "agree"}, "mean_of_all_copies_eV": {"rev-vdW-DF2": -2.45, "r²SCAN+rVV10": -2.71, "optB88-vdW": -2.48, "RPBE": -1.88}, "in_rev-vdW-DF2": {"copies_by_their_bonds": {"Br to 2 Mo": 4, "Br to 3 Mo": 2, "Br to 1 Mo": 1}, "bonds_to_the_slab_Å": {"Br–Mo": "2.49 to 3.12"}, "to_the_nearest_other_copy_Å": "3.28 to 3.93", "mean_bader_charge_e": -0.46, "work_function_eV": 5.04, "largest_move_of_a_slab_atom_Å": 0.29, "the_last_copy_is_bonded": "Br to 1 Mo", "the_last_copy's_wavenumbers_cm-1": "76 100 174", "structure_Å": "Br -0.99 1.65 1.81; Br -1.27 7.81 1.72; Br 8.00 4.62 1.77; Br 1.57 5.18 1.79; Br 5.66 7.42 1.98; Br 4.40 2.85 2.01; Br 2.71 8.85 2.29"}}, {"copies": 8, "per_nm²": 7.4, "each_further_copy_eV": {"rev-vdW-DF2": -0.99, "r²SCAN+rVV10": -1.16, "optB88-vdW": -0.98, "RPBE": -0.18, "range": "0.98 eV, 118% of their mean size (0.18 eV without RPBE)", "signs": "agree"}, "mean_of_all_copies_eV": {"rev-vdW-DF2": -2.27, "r²SCAN+rVV10": -2.51, "optB88-vdW": -2.29, "RPBE": -1.67}, "in_rev-vdW-DF2": {"copies_by_their_bonds": {"Br to 2 Mo": 5, "Br to 3 Mo": 1, "Br to 1 Mo": 1, "Br to 4 Mo": 1}, "bonds_to_the_slab_Å": {"Br–Mo": "2.51 to 3.07"}, "to_the_nearest_other_copy_Å": "3.16 to 3.61", "mean_bader_charge_e": -0.44, "work_function_eV": 5.2, "largest_move_of_a_slab_atom_Å": 0.41, "the_last_copy_is_bonded": "Br to 4 Mo", "the_last_copy's_wavenumbers_cm-1": "86 105 142", "structure_Å": "Br 8.76 4.45 2.02; Br 4.37 8.63 1.98; Br 10.62 8.21 1.76; Br 4.76 1.83 1.66; Br 1.61 6.20 2.03; Br 5.81 5.77 2.35; Br 1.47 3.04 1.93; Br 10.49 1.30 1.64"}}, {"copies": 9, "per_nm²": 8.3, "each_further_copy_eV": {"rev-vdW-DF2": -0.76, "r²SCAN+rVV10": -0.79, "optB88-vdW": -0.86, "RPBE": -0.15, "range": "0.71 eV, 111% of their mean size (0.10 eV without RPBE)", "signs": "agree"}, "mean_of_all_copies_eV": {"rev-vdW-DF2": -2.1, "r²SCAN+rVV10": -2.32, "optB88-vdW": -2.13, "RPBE": -1.5}, "in_rev-vdW-DF2": {"copies_by_their_bonds": {"Br to 1 Mo": 5, "Br to 2 Mo": 4}, "bonds_to_the_slab_Å": {"Br–Mo": "2.45 to 2.77"}, "to_the_nearest_other_copy_Å": "3.18 to 3.49", "mean_bader_charge_e": -0.39, "work_function_eV": 5.63, "largest_move_of_a_slab_atom_Å": 0.25, "the_last_copy_is_bonded": "Br to 1 Mo", "the_last_copy's_wavenumbers_cm-1": "76 93 178", "structure_Å": "Br 11.69 0.22 2.22; Br 7.32 5.62 1.94; Br 3.33 0.36 2.13; Br -1.30 6.39 1.94; Br 1.15 3.47 1.83; Br 3.02 6.00 2.28; Br 7.87 -0.46 1.84; Br 9.33 2.79 2.22; Br 5.69 2.64 2.12"}}, {"copies": 10, "per_nm²": 9.3, "each_further_copy_eV": {"rev-vdW-DF2": -0.98, "r²SCAN+rVV10": -1.11, "optB88-vdW": -0.99, "RPBE": -0.06, "range": "1.05 eV, 134% of their mean size (0.13 eV without RPBE)", "signs": "agree"}, "mean_of_all_copies_eV": {"rev-vdW-DF2": -1.99, "r²SCAN+rVV10": -2.2, "optB88-vdW": -2.02, "RPBE": -1.36}, "in_rev-vdW-DF2": {"copies_by_their_bonds": {"Br to 1 Mo": 6, "Br to 2 Mo": 4}, "bonds_to_the_slab_Å": {"Br–Mo": "2.46 to 2.69"}, "to_the_nearest_other_copy_Å": "3.24 to 3.34", "mean_bader_charge_e": -0.37, "work_function_eV": 5.61, "largest_move_of_a_slab_atom_Å": 0.28, "the_last_copy_is_bonded": "Br to 2 Mo", "the_last_copy's_wavenumbers_cm-1": "105 110 183", "structure_Å": "Br 9.21 2.55 2.22; Br 5.72 7.73 1.88; Br -0.27 7.73 1.87; Br 3.00 6.00 2.15; Br 0.29 4.26 1.88; Br 3.22 2.56 2.22; Br -0.20 0.44 2.22; Br 5.80 0.44 2.22; Br 9.01 6.00 2.16; Br 6.29 4.27 1.88"}}, {"copies": 11, "per_nm²": 10.2, "each_further_copy_eV": {"rev-vdW-DF2": 0.77, "r²SCAN+rVV10": 0.88, "optB88-vdW": 0.88, "RPBE": 1.72, "range": "0.95 eV, 89% of their mean size (0.11 eV without RPBE)", "signs": "agree"}, "mean_of_all_copies_eV": {"rev-vdW-DF2": -1.74, "r²SCAN+rVV10": -1.92, "optB88-vdW": -1.76, "RPBE": -1.08}, "in_rev-vdW-DF2": {"copies_by_their_bonds": {"Br to 1 Mo": 7, "Br to 2 Mo": 3, "Br to 4 Mo": 1}, "bonds_to_the_slab_Å": {"Br–Mo": "2.42 to 3.17"}, "to_the_nearest_other_copy_Å": "2.95 to 3.15", "mean_bader_charge_e": -0.34, "work_function_eV": 5.39, "largest_move_of_a_slab_atom_Å": 0.37, "the_last_copy_is_bonded": "Br to 2 Mo", "the_last_copy's_wavenumbers_cm-1": "124 133 179", "structure_Å": "Br 2.55 3.47 2.25; Br 7.57 3.28 1.87; Br -0.15 0.03 2.26; Br 8.77 0.11 2.12; Br 9.15 5.99 2.14; Br 0.28 5.65 2.17; Br 2.81 -0.24 2.24; Br 6.13 -1.65 1.94; Br 5.89 5.86 2.28; Br 4.99 1.61 1.52; Br 10.73 2.83 1.87"}}, {"copies": 12, "per_nm²": 11.1, "each_further_copy_eV": {"rev-vdW-DF2": 0.27, "r²SCAN+rVV10": 0.35, "optB88-vdW": 0.31, "RPBE": 1.23, "range": "0.96 eV, 178% of their mean size (0.08 eV without RPBE)", "signs": "agree"}, "mean_of_all_copies_eV": {"rev-vdW-DF2": -1.57, "r²SCAN+rVV10": -1.73, "optB88-vdW": -1.58, "RPBE": -0.89}, "in_rev-vdW-DF2": {"copies_by_their_bonds": {"Br to 1 Mo": 8, "Br to 2 Mo": 4}, "bonds_to_the_slab_Å": {"Br–Mo": "2.46 to 2.62"}, "to_the_nearest_other_copy_Å": "2.96 to 3.02", "mean_bader_charge_e": -0.3, "work_function_eV": 5.13, "largest_move_of_a_slab_atom_Å": 0.31, "the_last_copy_is_bonded": "Br to 2 Mo", "the_last_copy's_wavenumbers_cm-1": "114 164 186", "structure_Å": "Br 1.51 3.20 1.87; Br 7.51 3.20 1.87; Br 0.03 0.06 2.24; Br 8.98 0.05 2.15; Br 9.04 5.95 2.15; Br -0.01 5.94 2.24; Br 2.98 0.05 2.15; Br 6.03 0.06 2.24; Br 3.04 5.95 2.15; Br 5.99 5.94 2.24; Br 4.51 2.80 1.87; Br 10.51 2.80 1.87"}}], "denser_layers": "The search stopped once further copies bound over 3.5 eV more weakly than a lone one on PET-MAD. The last rows may lie past any real saturation.", "unevenness": "In rev-vdW-DF2 these counts lie above patches of a thinner and a denser layer: 11 (0.25 eV a cell). Either the copies gather into islands, or the cell or the search missed a lower arrangement.", "whether_the_methods_agree_on_further_copies": {"margin_eV": 0.05, "on_each_member's_sign": {"agree": 10, "disagree": 0}, "on_each_pair's_order": {"agree": 41, "disagree": 1, "too_close_to_tell": 3}}, "run_times": ["a search for a fragment's layers with the learned potential PET-MAD (120 atoms): 2,321 s on 16 vCPUs (Intel Xeon).", "anneals by molecular dynamics, and relaxations with a learned potential, and not DFT, 10 runs (109 to 120 atoms): 90 to 177 s each on one shared H100.", "relaxations with a learned potential, and not DFT, 10 runs (109 to 120 atoms): 1 to 2 s each on one shared H100.", "rev-vdW-DF2 relaxation of a slab in our DFT code, 37 runs (108 to 120 atoms): 51 to 361 s each on 16 vCPUs (AMD EPYC, Intel Xeon).", "rev-vdW-DF2 single point on a slab in our DFT code, with a search for lower electronic states, 12 runs (108 to 120 atoms): 35 to 1,390 s each on 16 vCPUs (AMD EPYC, Intel Xeon).", "r²SCAN+rVV10 single point on a slab in our DFT code, with a search for lower electronic states, 11 runs (108 to 120 atoms): 205 to 824 s each on 16 vCPUs (AMD EPYC, Intel Xeon).", "optB88-vdW single point on a slab in our DFT code, with a search for lower electronic states, 11 runs (108 to 120 atoms): 63 to 281 s each on 16 vCPUs (AMD EPYC, Intel Xeon).", "RPBE single point on a slab in our DFT code, with a search for lower electronic states, 11 runs (108 to 120 atoms): 47 to 180 s each on 16 vCPUs (AMD EPYC, Intel Xeon).", "rev-vdW-DF2 force constants of an adsorbate by finite differences in our DFT code, 10 runs (109 to 120 atoms): 110 to 538 s each on 16 vCPUs (AMD EPYC, Intel Xeon)."]}